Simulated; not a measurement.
{"material": "Cu(111) on Al₂O₃(0001) (corundum structure)", "family": "metal films on oxides and halides", "design": {"metal": "Cu(111)", "substrate": "Al2O3(0001)"}, "interface": "Cu(111) on Al₂O₃(0001) (corundum structure)", "metal_structure": "fcc", "model": "A clean film on a clean face, at 0 K. It is strained to a common cell with at least six of its atoms to a layer, and never to a smaller one or a multiple of that, even where the two lattices match, so it usually meets the face at many different sites. The work of adhesion is the work to part them, or twice the metal's surface energy if that is less. The contact angle follows from it by the Young–Dupré equation.", "method": "r²SCAN+rVV10 with PAW at 450 eV, in the DFT code. The learned potential PET-MAD searched for the face's reconstruction and the film's placing, and DFT relaxed the lowest that it found, with the ceramic's lower half held and the film's outer layers rigid. There is no dipole correction. Each material's crystal and surface energy, and an insulator's band edges, were calculated once beforehand, and aren't among this design's timed runs.", "check_against_measurements": {"summary": "The work of adhesion was compared with published wetting, mostly read at second hand (Harding 1970, Ogino 1973, Li 1992, Gladkikh 2015, and others). Nearly all is of liquid drops, whose works were divided by 0.78, the median ratio of the liquids' measured tensions to the calculated surface energies. On 46 pairs, changes were 0.73 J/m² off, against 0.84 for predicting none, but changes of substrate alone were no better than predicting none, and Fe, Co and Ni on silica came out about 1 J/m² too low. So the least change is supported only for a change of metal. A single contact angle, fitted to all pairs, does better, at 0.60. Pairs that reacted in the laboratory were left out, though some are allowed here, such as Ti on MgO. The angle was not scored, and the height and the barrier are unchecked. Three pairs that were found later, on Y₂O₃ and BaTiO₃, were missed by 0.4 to 0.6 J/m², and leave those figures nearly as they are. Only 16 of the listed crystals were compared, so the rest are unchecked, as are films of Sb, Bi and compounds.", "properties": {"work of adhesion": {"bar": "missed, with an error in a change of 0.73 J/m² where at most 0.45 was allowed, and 73% of signs right where 80% were needed", "least_change_taken_as_resolved": "0.8 J/m²"}}, "failed": {"a work of adhesion's change between two substrates": "an error in a change of 0.68 J/m², against a bar of 0.45 and 0.60 for predicting no change"}}, "known_limit": "The work to part is the strained film's, while the metal's surface energy is the unstrained one. The contact angle, the cap on the work of adhesion and any interface energy therefore mix the two, and may be biased where the strain changes the film's area by over 5%, as it does in this cell. The size of that bias wasn't calculated.", "work_of_adhesion_J_per_m2": 1.12, "work_to_part_J_per_m2": 1.12, "work_to_part_before_sides_relax_J_per_m2": 1.47, "work_to_part_by_PET_MAD_J_per_m2": 0.82, "contact_angle_degrees": 113, "metal_surface_energy_J_per_m2": 1.85, "ceramic_surface_energy_mean_of_both_faces_J_per_m2": 2.13, "first_layer_above_highest_ceramic_atom_angstrom": 2.07, "first_layer_to_nearest_ceramic_atom": {"Cu–Al": {"least_angstrom": 2.35, "mean_angstrom": 2.73}, "Cu–O": {"least_angstrom": 2.4, "mean_angstrom": 2.66}}, "area_angstrom2": 78.2, "film_principal_strains": [0.0469, 0.0469], "angle_as_laid_between_film_shortest_in_plane_bond_and_face_shortest_repeat_degrees": 13.9, "k_mesh": [3, 3, 1], "electron_barrier_with_HSE06_edges_eV": 5.11, "ceramic_HSE06_gap_on_its_mesh_eV": 8.16, "barrier_range_over_the_middle_atoms_eV": 0.17, "barrier_definition": "The bulk's HSE06 conduction edge, lined up on the electrostatic potential at the slab's middle atoms, less the slab's r²SCAN+rVV10 Fermi level. The range is the span of those atoms' line-ups. That span is between single sites of a thin, relaxed slab, and isn't the mean's error. In 101 test designs the innermost atoms alone moved the mean by at most about 0.25 eV.", "bulk_HSE06_and_r2SCAN_edges_seconds_on_16_CPUs": 27, "structure_relaxed_by_PET_MAD": {"cell_angstrom": [[9.504, 0.0, 0.0], [-4.752, 8.231, 0.0], [0.0, 0.0, 26.225]], "elements": ["Al", "Al", "Al", "Al", "O", "O", "O", "O", "O", "O", "O", "O", "O", "O", "O", "O", "Al", "Al", "Al", "Al", "Al", "Al", "Al", "Al", "O", "O", "O", "O", "O", "O", "O", "O", "O", "O", "O", "O", "Al", "Al", "Al", "Al", "Al", "Al", "Al", "Al", "O", "O", "O", "O", "O", "O", "O", "O", "O", "O", "O", "O", "Al", "Al", "Al", "Al", "Al", "Al", "Al", "Al", "O", "O", "O", "O", "O", "O", "O", "O", "O", "O", "O", "O", "Al", "Al", "Al", "Al", "Cu", "Cu", "Cu", "Cu", "Cu", "Cu", "Cu", "Cu", "Cu", "Cu", "Cu", "Cu", "Cu", "Cu", "Cu", "Cu", "Cu", "Cu", "Cu", "Cu", "Cu", "Cu", "Cu", "Cu", "Cu", "Cu", "Cu", "Cu", "Cu", "Cu", "Cu", "Cu", "Cu", "Cu", "Cu", "Cu", "Cu", "Cu", "Cu", "Cu", "Cu", "Cu", "Cu", "Cu", "Cu", "Cu", "Cu", "Cu", "Cu", "Cu", "Cu", "Cu"], "positions_angstrom": [[-0.002, 2.741, 5.5], [-2.378, 6.857, 5.5], [4.75, 2.741, 5.5], [2.374, 6.857, 5.5], [3.876, 1.307, 5.658], [1.5, 5.422, 5.658], [8.628, 1.307, 5.658], [6.252, 5.422, 5.658], [1.678, 2.702, 5.659], [-0.698, 6.817, 5.659], [6.43, 2.702, 5.659], [4.054, 6.817, 5.659], [1.569, 0.101, 5.658], [-0.807, 4.216, 5.658], [6.321, 0.101, 5.658], [3.945, 4.216, 5.658], [4.75, 8.229, 6.536], [7.127, 4.114, 6.536], [-0.002, 8.229, 6.536], [2.374, 4.114, 6.536], [2.375, 1.37, 6.803], [-0.002, 5.486, 6.803], [7.127, 1.37, 6.803], [4.751, 5.486, 6.803], [-1.479, 8.226, 7.804], [0.897, 4.111, 7.804], [3.273, 8.226, 7.804], [5.649, 4.111, 7.804], [-1.635, 2.836, 7.804], [-4.011, 6.952, 7.804], [3.118, 2.836, 7.804], [0.742, 6.952, 7.804], [0.735, 1.281, 7.804], [-1.641, 5.396, 7.804], [5.487, 1.281, 7.804], [3.111, 5.396, 7.804], [-0.0, 2.744, 8.661], [-2.376, 6.859, 8.661], [4.752, 2.744, 8.661], [2.376, 6.859, 8.661], [-0.002, -0.002, 9.147], [-2.377, 4.115, 9.15], [4.754, -0.001, 9.148], [2.375, 4.118, 9.148], [1.47, 2.748, 9.992], [-0.903, 6.853, 9.989], [6.229, 2.735, 9.995], [3.849, 6.851, 9.995], [-0.734, 4.027, 9.998], [-3.114, 8.132, 9.991], [4.02, 4.021, 9.984], [1.644, 8.139, 10.0], [-0.742, 1.47, 9.986], [-3.119, 5.583, 9.995], [4.019, 1.467, 9.993], [1.63, 5.585, 9.999], [2.375, 1.372, 10.97], [-0.007, 5.497, 10.975], [7.14, 1.371, 10.973], [4.745, 5.477, 10.97], [0.002, 2.746, 11.246], [-2.383, 6.861, 11.245], [4.753, 2.739, 11.245], [2.376, 6.857, 11.259], [0.869, 1.42, 12.118], [-1.516, 5.559, 12.154], [5.642, 1.44, 12.173], [3.23, 5.532, 12.147], [3.085, 0.045, 12.121], [0.68, 4.164, 12.174], [7.847, 0.028, 12.154], [5.451, 4.144, 12.141], [3.17, 2.65, 12.122], [0.802, 6.778, 12.159], [7.942, 2.647, 12.147], [5.551, 6.74, 12.164], [4.766, 8.229, 12.588], [7.127, 4.115, 12.582], [-0.007, 8.243, 12.584], [2.367, 4.102, 12.587], [10.386, 7.151, 14.696], [7.866, 6.501, 14.606], [5.316, 6.056, 14.531], [12.279, 5.35, 14.736], [8.518, 9.051, 14.783], [5.97, 8.527, 14.804], [12.897, 7.897, 14.708], [6.795, 11.006, 14.77], [4.107, 10.385, 14.62], [10.994, 9.748, 14.523], [9.738, 4.589, 14.523], [2.344, 12.272, 14.956], [9.313, 11.707, 14.631], [11.845, 6.799, 16.691], [9.274, 6.101, 16.632], [6.701, 5.606, 16.687], [13.744, 4.898, 16.648], [10.057, 8.661, 16.653], [7.461, 8.021, 16.694], [4.854, 7.401, 16.663], [8.215, 10.593, 16.69], [5.617, 9.98, 16.691], [3.037, 9.376, 16.636], [6.372, 12.528, 16.659], [3.897, 11.846, 16.69], [10.696, 11.151, 16.692], [13.312, 6.366, 18.669], [10.754, 5.733, 18.669], [8.195, 5.1, 18.669], [5.636, 4.467, 18.669], [11.485, 8.266, 18.669], [8.926, 7.633, 18.669], [6.367, 6.999, 18.669], [9.657, 10.165, 18.669], [7.098, 9.532, 18.669], [4.539, 8.899, 18.669], [7.829, 12.065, 18.669], [5.27, 11.431, 18.669], [2.712, 10.798, 18.669], [10.388, 7.21, 20.725], [7.829, 6.577, 20.725], [5.27, 5.944, 20.725], [12.216, 5.311, 20.725], [8.56, 9.11, 20.725], [6.002, 8.477, 20.725], [12.947, 7.844, 20.725], [6.733, 11.009, 20.725], [4.174, 10.376, 20.725], [11.119, 9.743, 20.725], [9.657, 4.678, 20.725], [2.346, 12.276, 20.725], [9.291, 11.642, 20.725]]}, "structure_relaxed_by_DFT": {"cell_angstrom": [[9.504, 0.0, 0.0], [-4.752, 8.231, 0.0], [0.0, 0.0, 26.225]], "elements": ["Al", "Al", "Al", "Al", "O", "O", "O", "O", "O", "O", "O", "O", "O", "O", "O", "O", "Al", "Al", "Al", "Al", "Al", "Al", "Al", "Al", "O", "O", "O", "O", "O", "O", "O", "O", "O", "O", "O", "O", "Al", "Al", "Al", "Al", "Al", "Al", "Al", "Al", "O", "O", "O", "O", "O", "O", "O", "O", "O", "O", "O", "O", "Al", "Al", "Al", "Al", "Al", "Al", "Al", "Al", "O", "O", "O", "O", "O", "O", "O", "O", "O", "O", "O", "O", "Al", "Al", "Al", "Al", "Cu", "Cu", "Cu", "Cu", "Cu", "Cu", "Cu", "Cu", "Cu", "Cu", "Cu", "Cu", "Cu", "Cu", "Cu", "Cu", "Cu", "Cu", "Cu", "Cu", "Cu", "Cu", "Cu", "Cu", "Cu", "Cu", "Cu", "Cu", "Cu", "Cu", "Cu", "Cu", "Cu", "Cu", "Cu", "Cu", "Cu", "Cu", "Cu", "Cu", "Cu", "Cu", "Cu", "Cu", "Cu", "Cu", "Cu", "Cu", "Cu", "Cu", "Cu", "Cu"], "positions_angstrom": [[-0.002, 2.741, 5.5], [-2.378, 6.857, 5.5], [4.75, 2.741, 5.5], [2.374, 6.857, 5.5], [3.876, 1.307, 5.658], [1.5, 5.422, 5.658], [8.628, 1.307, 5.658], [6.252, 5.422, 5.658], [1.678, 2.702, 5.659], [-0.698, 6.817, 5.659], [6.43, 2.702, 5.659], [4.054, 6.817, 5.659], [1.569, 0.101, 5.658], [-0.807, 4.216, 5.658], [6.321, 0.101, 5.658], [3.945, 4.216, 5.658], [4.75, 8.229, 6.536], [7.127, 4.114, 6.536], [-0.002, 8.229, 6.536], [2.374, 4.114, 6.536], [2.375, 1.37, 6.803], [-0.002, 5.486, 6.803], [7.127, 1.37, 6.803], [4.751, 5.486, 6.803], [-1.479, 8.226, 7.804], [0.897, 4.111, 7.804], [3.273, 8.226, 7.804], [5.649, 4.111, 7.804], [-1.635, 2.836, 7.804], [-4.011, 6.952, 7.804], [3.118, 2.836, 7.804], [0.742, 6.952, 7.804], [0.735, 1.281, 7.804], [-1.641, 5.396, 7.804], [5.487, 1.281, 7.804], [3.111, 5.396, 7.804], [0.0, 2.744, 8.661], [-2.376, 6.859, 8.661], [4.752, 2.744, 8.661], [2.376, 6.859, 8.661], [-0.003, -0.003, 9.128], [-2.377, 4.115, 9.131], [4.755, -0.001, 9.128], [2.375, 4.118, 9.128], [1.47, 2.751, 9.99], [-0.902, 6.855, 9.986], [6.23, 2.737, 9.992], [3.849, 6.852, 9.995], [-0.736, 4.026, 9.996], [-3.117, 8.13, 9.987], [4.019, 4.02, 9.981], [1.642, 8.137, 9.999], [-0.741, 1.469, 9.983], [-3.118, 5.582, 9.992], [4.022, 1.465, 9.99], [1.631, 5.584, 9.998], [2.375, 1.372, 10.957], [-0.009, 5.498, 10.968], [7.141, 1.372, 10.966], [4.746, 5.474, 10.964], [0.0, 2.747, 11.235], [-2.384, 6.859, 11.235], [4.755, 2.74, 11.234], [2.376, 6.856, 11.249], [0.871, 1.424, 12.106], [-1.515, 5.561, 12.148], [5.646, 1.44, 12.164], [3.229, 5.529, 12.139], [3.08, 0.044, 12.108], [0.677, 4.166, 12.169], [7.847, 0.026, 12.146], [5.451, 4.144, 12.132], [3.174, 2.647, 12.109], [0.803, 6.779, 12.151], [7.943, 2.646, 12.138], [5.55, 6.736, 12.158], [4.77, 8.23, 12.557], [7.127, 4.115, 12.568], [-0.011, 8.247, 12.55], [2.365, 4.096, 12.556], [10.388, 7.133, 14.637], [7.867, 6.475, 14.547], [5.323, 6.053, 14.499], [12.292, 5.36, 14.679], [8.508, 9.039, 14.735], [5.972, 8.538, 14.753], [12.882, 7.9, 14.65], [6.804, 10.999, 14.721], [4.096, 10.391, 14.566], [10.988, 9.746, 14.494], [9.738, 4.579, 14.489], [2.339, 12.266, 14.92], [9.324, 11.71, 14.58], [11.846, 6.799, 16.622], [9.275, 6.105, 16.569], [6.702, 5.607, 16.626], [13.739, 4.899, 16.585], [10.056, 8.658, 16.583], [7.453, 8.013, 16.629], [4.855, 7.403, 16.592], [8.223, 10.587, 16.625], [5.616, 9.988, 16.628], [3.038, 9.373, 16.574], [6.375, 12.528, 16.589], [3.9, 11.846, 16.627], [10.692, 11.148, 16.633], [13.312, 6.368, 18.586], [10.753, 5.735, 18.586], [8.194, 5.102, 18.586], [5.635, 4.468, 18.586], [11.484, 8.267, 18.586], [8.925, 7.634, 18.586], [6.366, 7.001, 18.586], [9.656, 10.167, 18.586], [7.098, 9.534, 18.586], [4.539, 8.9, 18.586], [7.829, 12.066, 18.586], [5.27, 11.433, 18.586], [2.711, 10.8, 18.586], [10.388, 7.212, 20.642], [7.829, 6.579, 20.642], [5.27, 5.946, 20.642], [12.215, 5.312, 20.642], [8.56, 9.111, 20.642], [6.001, 8.478, 20.642], [12.946, 7.845, 20.642], [6.732, 11.011, 20.642], [4.173, 10.378, 20.642], [11.119, 9.744, 20.642], [9.656, 4.679, 20.642], [2.346, 12.277, 20.642], [9.291, 11.644, 20.642]]}, "notes_on_the_results": {"warnings": ["The ceramic's highest atom, from which the height is taken, is one Al that stands 0.29 Å higher than the top of the bare face. It needn't have risen alone."]}, "run_times": ["search of a film's placings with PET-MAD, 2 runs (132 atoms): 57 to 61 s each on 16 vCPUs (AMD EPYC).", "r²SCAN+rVV10 relaxation of a slab, 5 runs (52 to 132 atoms): 34 to 255 s each on 16 vCPUs (AMD EPYC, Intel Xeon).", "r²SCAN+rVV10 levels of a slab (132 atoms): 74 s on 16 vCPUs (AMD EPYC)."]}